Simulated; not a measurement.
{"formula": "BaCaVO(PO4)2", "space_group": "P2_1/c", "property": "dielectric response", "method": {"name": "r²SCAN+U (U = 1 eV on V) finite displacements for the vibrations and the Born charges, by forces and Berry phases, and HSE06 perturbation theory for the electronic permittivity, at 0 K, in its magnetic order", "program": "dft", "known_error": "In our tests of this method on magnetic insulators in which HSE06 gave a value, most of them with a U, the electronic permittivity was typically 5% from the measured one (12 crystals, whose mean errors reached 10%), and the static one typically 7% (15, many measured at room temperature, whose mean errors reached 21%)."}, "notes": ["Perturbation theory here doesn't take r²SCAN with spin, so the electronic permittivity is HSE06's, on the same structure.", "The indices and the reflectance, at normal incidence, hold well below the gap and above the vibrations, and the polarisability is by Clausius and Mossotti's relation. A single permittivity is a mean over directions, and the single index and the reflectance follow from the mean electronic permittivity. The principal indices are listed lowest first, and the birefringence is their spread.", "Tensors have x along a and y in the plane of a and b, and a Born tensor is that of the atom at its site's listed position, with a row for each direction of the field. An element's sites are numbered in the structure's order.", "The listed frequencies are harmonic, at Γ and transverse, with each degenerate set given once. Stability away from Γ wasn't calculated.", "The remaining notes are on the crystal's structure and ground state.", "r²SCAN+U can choose the wrong magnetic order, or give one to a crystal that really has none.", "A U can give moments to a compound with one d electron that really has none, as it does the metal SrVO₃, and VO₂, whose ions really pair."], "caution": "The crystal's structure or ground state is in some doubt; see the notes after the results.", "structure": {"cell": {"a": 7.307, "b": 7.053, "c": 14.474, "beta": 101.62}, "sites": [["Ba", "4e", 0.1211, 0.2347, 0.0718], ["Ca", "4e", 0.3114, 0.0193, 0.8395], ["V", "4e", 0.3456, 0.5155, 0.8323], ["P", "4e", 0.038, 0.7235, 0.1994], ["P", "4e", 0.3779, 0.7241, 0.9989], ["O", "4e", 0.0033, 0.6179, 0.6268], ["O", "4e", 0.1359, 0.5482, 0.1744], ["O", "4e", 0.1522, 0.7141, 0.7979], ["O", "4e", 0.1615, 0.1793, 0.2806], ["O", "4e", 0.2387, 0.5599, 0.9753], ["O", "4e", 0.2837, 0.5827, 0.4956], ["O", "4e", 0.4536, 0.5301, 0.7457], ["O", "4e", 0.4785, 0.201, 0.4076], ["O", "4e", 0.4868, 0.7208, 0.915]], "relaxed_in": "r²SCAN+U (U = 1 eV on V)", "starting_structure": "a measured one from the Crystallography Open Database"}, "values": {"static_permittivity": 10.2, "electronic_permittivity": 2.98, "ionic_permittivity": 7.18, "refractive_index": 1.73, "principal_refractive_indices": [1.716, 1.723, 1.741], "birefringence": 0.024, "reflectance_below_the_gap": 0.071, "electronic_polarisability_Å3_per_formula_unit": 17.3, "static_permittivity_tensor": [[10.2, 0, 0.8], [0, 9.32, 0], [0.8, 0, 11.0]], "electronic_permittivity_tensor": [[2.95, 0, 0.02], [0, 2.97, 0], [0.02, 0, 3.03]], "born_charges_e": [{"site": "Ba", "mean": 2.85, "tensor": [[2.86, 0.04, -0.27], [0.04, 2.98, 0.13], [-0.22, 0.07, 2.7]]}, {"site": "Ca", "mean": 2.53, "tensor": [[2.45, 0.07, -0.05], [0.03, 2.69, -0.02], [-0.16, 0.06, 2.44]]}, {"site": "V", "mean": 3.63, "tensor": [[3.53, -0.12, 0.07], [-0.2, 3.5, 0.16], [0.14, -0.29, 3.87]]}, {"site": "P1", "mean": 3.61, "tensor": [[3.88, -0.15, 0.54], [0.34, 3.55, 0.2], [0.43, 0, 3.39]]}, {"site": "P2", "mean": 3.45, "tensor": [[2.98, -0.21, 0.56], [-0.55, 3.23, -0.07], [0.4, 0.22, 4.14]]}, {"site": "O1", "mean": -1.74, "tensor": [[-1.38, -0.02, 0], [-0.03, -2.02, -0.51], [-0.07, -0.5, -1.84]]}, {"site": "O2", "mean": -1.71, "tensor": [[-1.5, 0.5, -0.05], [0.43, -2.15, -0.32], [0.09, -0.37, -1.47]]}, {"site": "O3", "mean": -1.92, "tensor": [[-1.81, 0.59, -0.85], [0.67, -1.86, 0.67], [-0.73, 0.54, -2.1]]}, {"site": "O4", "mean": -1.93, "tensor": [[-2.67, 0.7, -0.25], [0.88, -1.86, 0.2], [-0.27, 0.21, -1.24]]}, {"site": "O5", "mean": -1.71, "tensor": [[-1.74, -0.35, 0.04], [-0.26, -1.71, -0.14], [0.04, -0.17, -1.68]]}, {"site": "O6", "mean": -1.78, "tensor": [[-1.49, -0.5, -0.04], [-0.52, -2.29, -0.1], [0, 0.03, -1.56]]}, {"site": "O7", "mean": -1.58, "tensor": [[-1.98, -0.07, 1.11], [0.02, -0.78, 0.01], [1.15, 0.1, -1.99]]}, {"site": "O8", "mean": -1.91, "tensor": [[-1.46, -0.4, -0.93], [-0.38, -1.7, -0.5], [-1.05, -0.45, -2.56]]}, {"site": "O9", "mean": -1.78, "tensor": [[-1.67, -0.2, 0.12], [-0.07, -1.57, -0.36], [0.25, -0.37, -2.1]]}], "infrared_active_frequencies_cm-1": [58, 66, 78, 83, 84, 104, 107, 112, 119, 121, 131, 138, 139, 150, 162, 163, 167, 178, 188, 189, 195, 201, 204, 219, 220, 225, 228, 244, 245, 253, 263, 267, 268, 271, 277, 296, 302, 314, 343, 365, 367, 402, 406, 423, 424, 433, 440, 449, 478, 507, 508, 524, 533, 533, 555, 573, 576, 604, 607, 615, 616, 621, 625, 907, 908, 924, 932, 956, 956, 959, 985, 997, 1002, 1033, 1049, 1080, 1083, 1099, 1107, 1148, 1166], "permittivity_that_each_adds": [1.0, 0.02, 0.11, 0.68, 0.01, 0.93, 0.26, 0.07, 0.06, 0.27, 0.0, 0.21, 0.0, 0.0, 0.12, 0.08, 0.23, 0.0, 0.24, 0.21, 0.05, 0.17, 0.09, 0.04, 0.01, 0.06, 0.02, 0.02, 0.0, 0.19, 0.0, 0.02, 0.12, 0.04, 0.01, 0.07, 0.01, 0.08, 0.34, 0.01, 0.05, 0.23, 0.07, 0.01, 0.01, 0.0, 0.0, 0.01, 0.0, 0.02, 0.01, 0.02, 0.06, 0.03, 0.02, 0.02, 0.02, 0.02, 0.0, 0.0, 0.06, 0.01, 0.04, 0.04, 0.02, 0.02, 0.12, 0.01, 0.09, 0.06, 0.0, 0.05, 0.0, 0.0, 0.05, 0.02, 0.06, 0.01, 0.01, 0.04, 0.01], "other_optical_frequencies_cm-1": [63, 69, 71, 76, 85, 91, 95, 99, 106, 112, 124, 128, 137, 139, 144, 148, 153, 158, 168, 178, 183, 187, 192, 195, 202, 203, 213, 222, 231, 234, 237, 242, 254, 256, 265, 271, 284, 286, 287, 294, 308, 336, 340, 344, 382, 402, 406, 418, 429, 431, 442, 478, 482, 486, 525, 560, 569, 569, 577, 580, 602, 614, 614, 622, 628, 633, 896, 897, 921, 943, 959, 961, 967, 968, 989, 1011, 1028, 1043, 1058, 1100, 1106, 1107, 1150, 1167], "highest_polar_longitudinal_frequency_cm-1": 1195}, "ground_state": {"method": "r²SCAN+U", "program": "dft", "energy_above_hull_meV_per_atom": 0, "magnetic_order": "ferromagnetic", "kind_of_order_is_decided_in_this_method": false}, "notes_on_the_results": {"notes": ["Of the 7.18 that the ions add to the mean permittivity, 1.00 comes from the vibration at 58 cm⁻¹ (kinetic energy 57% Ba and 28% O), 0.93 from that at 104 cm⁻¹ (48% Ba, 33% O and 10% P) and 0.68 from that at 83 cm⁻¹ (39% Ba, 38% O and 12% V). The polar vibrations' mean frequency, weighted by what each adds and taken over inverse squares, is 107 cm⁻¹.", "The lowest optical vibration's kinetic energy is 57% Ba and 28% O, and the highest one's 54% O and 45% P.", "The structure's symmetry forbids piezoelectricity.", "For comparison, the crystal was relaxed again and calculated wholly in PBEsol, with a U of 2.4 eV on V. Its volume there is 1.1% smaller. Its gap on the k-mesh is then 2.23 eV. That gives a mean electronic permittivity of 3.34 and a static one of 11.3, with the lowest vibration at 56 cm⁻¹. That relaxation, and any run in PBEsol with phonons or Berry phases, count in this record's times, but not in its values.", "The remaining notes are on the crystal's structure and ground state.", "The magnetic order is undecided, since the lowest states are too close to rank with confidence."]}, "run_times": {"this_property": ["r²SCAN+U finite-difference Γ-point phonons with their ground state (56 atoms, 24 k-points, spin-polarised): 73 min on 16 vCPUs (Intel Xeon).", "r²SCAN+U single point with Berry-phase polarisation, 85 runs (56 atoms, 32 k-points, spin-polarised): 62 s to 3.9 min each on 16 vCPUs (Intel Xeon), summing to 2.8 h.", "HSE06 single point (56 atoms, 9 k-points, spin-polarised): 21 min on 16 vCPUs (Intel Xeon).", "HSE06 DFPT permittivity and Born charges with their ground state (56 atoms, 9 k-points, further k-points of its own for the field's response, spin-polarised): 35 min on 32 vCPUs (Intel Xeon).", "PBEsol+U single point, 3 runs (56 atoms, spin-polarised): from 18 s (18 k-points) to 53 s (60 k-points) on 16 vCPUs (Intel Xeon), summing to 95 s.", "PBEsol+U search for the lowest filling of the orbitals (56 atoms, 4 k-points, spin-polarised, light settings): 54 s on 4 vCPUs (AMD EPYC).", "PBEsol+U relaxation (56 atoms, 18 k-points, spin-polarised, 6 steps): 38 s on 16 vCPUs (Intel Xeon).", "PBEsol+U single point with band energies, 3 runs (56 atoms, 60 k-points, spin-polarised): from 80 s (bands at 8 k-points) to 1.8 min (bands at 60 k-points) on 16 vCPUs (Intel Xeon), summing to 4.7 min.", "PBEsol+U DFPT Γ-point phonons, permittivity and Born charges with their ground state (56 atoms, 24 k-points, further k-points of its own for the field's response, spin-polarised): 25 min on 16 vCPUs (Intel Xeon).", "Together these used 97 vCPU-hours."]}}